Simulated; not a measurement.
{"formula": "Sr2BiInS5", "space_group": "Cmc2_1", "property": "dielectric response", "method": {"name": "r²SCAN perturbation theory for the field, and r²SCAN+rVV10 finite displacements for the vibrations, at 0 K", "program": "dft", "known_error": "In our tests of r²SCAN on salts of Pb or Bi, without spin–orbit coupling, the static permittivity was typically 17% from the measured one and up to 68% (12 crystals), and no electronic permittivity under 10 was compared with a measurement."}, "notes": ["r²SCAN can greatly overstate the polar distortion of a salt of Pb or Bi, and the frequencies and the static permittivity may then be well off.", "The indices and the reflectance, at normal incidence, hold well below the gap and above the vibrations, and the polarisability is by Clausius and Mossotti's relation. A single permittivity is a mean over directions, and the single index and the reflectance follow from the mean electronic permittivity. The principal indices are listed lowest first, and the birefringence is their spread.", "Tensors have x along a and y in the plane of a and b, and a Born tensor is that of the atom at its site's listed position, with a row for each direction of the field. An element's sites are numbered in the structure's order.", "The listed frequencies are harmonic, at Γ and transverse, with each degenerate set given once. Stability away from Γ wasn't calculated.", "The static permittivity is for a cell that keeps its shape, so it leaves out any part from a piezoelectric strain.", "The remaining notes are on the crystal's structure and ground state.", "Without spin–orbit coupling, the gap in r²SCAN+rVV10 of a compound of Pb, Bi or Po can be far wider than the real one, as it is in PbTe and Bi₂Te₃.", "With spin–orbit coupling a gap in r²SCAN+rVV10 is usually too narrow, so it needn't be nearer the real one than the gap without."], "values": {"static_permittivity": 24.2, "electronic_permittivity": 6.5, "ionic_permittivity": 17.7, "refractive_index": 2.55, "principal_refractive_indices": [2.475, 2.503, 2.667], "birefringence": 0.193, "reflectance_below_the_gap": 0.191, "electronic_polarisability_Å3_per_formula_unit": 34.7, "static_permittivity_tensor": [[37.2, 0, 0], [0, 18.9, 0], [0, 0, 16.4]], "electronic_permittivity_tensor": [[7.11, 0, 0], [0, 6.26, 0], [0, 0, 6.12]], "born_charges_e": [{"site": "Sr1", "mean": 2.69, "tensor": [[2.41, 0, 0], [0, 2.82, 0.22], [0, 0.11, 2.85]]}, {"site": "Sr2", "mean": 2.69, "tensor": [[2.6, 0, 0], [0, 2.63, -0.4], [0, 0.2, 2.82]]}, {"site": "Bi", "mean": 4.32, "tensor": [[6.01, 0, 0], [0, 3.91, -0.2], [0, -0.12, 3.06]]}, {"site": "In", "mean": 2.88, "tensor": [[2.94, 0, 0], [0, 3.36, 0.12], [0, 0.35, 2.36]]}, {"site": "S1", "mean": -2.35, "tensor": [[-2.6, 0, 0], [0, -2.84, -0.16], [0, -0.11, -1.63]]}, {"site": "S2", "mean": -2.76, "tensor": [[-4.19, 0, 0], [0, -1.46, 0.07], [0, 0.27, -2.62]]}, {"site": "S3", "mean": -2.87, "tensor": [[-3.49, 0, 0], [0, -2.44, -0.28], [0, -0.43, -2.7]]}, {"site": "S4", "mean": -2.39, "tensor": [[-1.76, 0, 0], [0, -3.41, -0.12], [0, -0.17, -1.99]]}, {"site": "S5", "mean": -2.22, "tensor": [[-1.93, 0, 0], [0, -2.57, 0.03], [0, 0.3, -2.16]]}], "infrared_active_frequencies_cm-1": [44, 57, 59, 59, 68, 73, 73, 85, 89, 90, 92, 93, 98, 103, 106, 118, 124, 138, 148, 150, 158, 169, 172, 174, 175, 181, 193, 205, 226, 228, 235, 250, 259, 270, 276, 278, 280, 288, 288, 307, 344, 363], "permittivity_that_each_adds": [0.35, 0.04, 2.74, 0.04, 0.07, 0.02, 0.0, 0.3, 0.63, 0.31, 1.12, 0.63, 0.11, 4.68, 0.18, 0.0, 0.2, 0.28, 0.0, 1.72, 0.01, 0.05, 0.62, 1.17, 0.67, 0.0, 0.48, 0.47, 0.13, 0.0, 0.13, 0.01, 0.01, 0.0, 0.01, 0.06, 0.14, 0.04, 0.0, 0.17, 0.08, 0.01], "other_optical_frequencies_cm-1": [42, 71, 72, 80, 133, 163, 172, 218, 308], "highest_polar_longitudinal_frequency_cm-1": 365}, "structure": {"cell": {"a": 4.061, "b": 17.787, "c": 12.425}, "sites": [["Sr", "4a", 0, 0.1101, 0], ["Sr", "4a", 0, 0.1293, 0.3717], ["Bi", "4a", 0, 0.2174, 0.6603], ["In", "4a", 0, 0.4477, 0.2382], ["S", "4a", 0, 0.0448, 0.6244], ["S", "4a", 0, 0.2817, 0.0093], ["S", "4a", 0, 0.316, 0.3207], ["S", "4a", 0, 0.3634, 0.6824], ["S", "4a", 0, 0.4933, 0.9127]], "relaxed_in": "r²SCAN+rVV10", "starting_structure": "a calculated one from the Alexandria database"}, "ground_state": {"method": "r²SCAN+rVV10", "program": "dft", "energy_above_hull_meV_per_atom": 0, "magnetic_order": "none"}, "notes_on_the_results": {"notes": ["Of the 17.7 that the ions add to the mean permittivity, 4.68 comes from the vibration at 103 cm⁻¹ (kinetic energy 82% S and 15% Sr), 2.74 from that at 59 cm⁻¹ (67% Bi, 15% Sr and 10% In) and 1.72 from that at 150 cm⁻¹ (60% S and 28% Sr). The lowest vibration that adds 0.1 or more is at 44 cm⁻¹ (44% Bi, 26% In, 19% S and 11% Sr), and adds 0.35. The polar vibrations' mean frequency, weighted by what each adds and taken over inverse squares, is 92 cm⁻¹.", "The lowest optical vibration's kinetic energy is 84% Bi, and the highest one's 79% S and 21% In."]}, "run_times": {"this_property": ["r²SCAN+rVV10 finite-difference Γ-point phonons with their ground state (18 atoms, 40 k-points): 3.0 min on 16 vCPUs (Intel Xeon).", "r²SCAN DFPT permittivity and Born charges with their ground state (18 atoms, 40 k-points, further k-points of its own for the field's response): 53 s on 16 vCPUs (Intel Xeon).", "Together these used 63 vCPU-minutes."]}}